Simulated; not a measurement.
{"formula": "ZrCo6Ge6", "space_group": "P6/mmm", "property": "pair of antisites", "of": {"defect": "two of Co, Ge and Zr on each other's sites", "charge": 0}, "method": {"name": "r²SCAN supercell, relaxed in a fixed cell", "program": "dft", "known_error": "It wasn't checked against measurement; in our tests larger cells changed it by up to 0.52 eV, and may change it by more where the two atoms aren't neighbours or leave their sites."}, "notes": ["An element's sites are numbered in the order in which the structure lists them.", "The remaining notes are on the crystal's structure and ground state.", "r²SCAN puts the magnetic metals Cr, Fe and Co too low in energy beside many of their compounds, so one that has been made can seem unstable, most of all where that element is among its competing phases."], "structure": {"cell": {"a": 5.021, "c": 7.684}, "sites": [["Zr", "1a", 0, 0, 0], ["Co", "6i", 0.5, 0, 0.2504], ["Ge", "2c", "1/3", "2/3", 0], ["Ge", "2d", "1/3", "2/3", 0.5], ["Ge", "2e", 0, 0, 0.3404]], "relaxed_in": "r²SCAN", "starting_structure": "a measured one from the Crystallography Open Database"}, "values": {"energy_to_exchange_two_nearby_atoms_eV": null}, "ground_state": {"method": "r²SCAN", "program": "dft", "energy_above_hull_meV_per_atom": 60, "magnetic_order": "none"}, "notes_on_the_results": {"notes": ["Its energy isn't settled. It changes the moments of atoms over 5.0 Å away by up to 0.4 μB, so either its own holes or electrons have settled far from it, or the whole supercell has turned magnetic. In a supercell of 104 atoms that repeats every 10.0 Å, the calculation gave 2.00 eV for the exchange of Co–Ge1 (2.41 Å). The cell's net moment changed by 1.54 μB. A lone swap's energy in this crystal may be very different, so nothing here counts as a value. A learned potential (PET-OMat) finds the crystal itself ready to distort, which may be its own error, so DFT started from the undistorted crystal. Other minima weren't looked for, and one may be lower."]}, "run_times": {"this_property": ["The learned potential PET-OMat, relaxations of a supercell with an antisite pair (104 atoms, 7 defect positions): 49 s on 16 vCPUs (AMD EPYC).", "r²SCAN relaxation in a fixed cell, 13 runs (104 atoms, 18 k-points): from 2.0 min (7 steps) to 17 min (spin-polarised, 7 steps) on 16 vCPUs (AMD EPYC), summing to 93 min.", "r²SCAN single point, 11 runs: from 14 s (13 atoms, 1,152 k-points) to 23 min (104 atoms, 18 k-points, spin-polarised) on 16 vCPUs (AMD EPYC), summing to 2.0 h.", "r²SCAN single point (13 atoms, 144 k-points): 12 s on 4 vCPUs (AMD EPYC).", "r²SCAN single point (104 atoms, 144 k-points, spin-polarised): 19 min on 32 vCPUs (AMD EPYC).", "r²SCAN single point, with its SCF unconverged, 2 runs (104 atoms, 18 k-points, spin-polarised): 2.1 to 4.2 h each on 16 vCPUs (AMD EPYC).", "r²SCAN single point, out of memory (104 atoms, 18 k-points, spin-polarised): 5 s on 32 vCPUs (AMD EPYC).", "Together these used 167 vCPU-hours.", "Its runs, timed or not, include those on the perfect crystal."]}}